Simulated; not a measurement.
{"formula": "LaPdGe", "space_group": "P-6m2", "property": "relaxed structure and formation energy", "method": {"name": "r²SCAN", "program": "dft", "known_error": "On alloys and other crystals with few anions or none in our tests, it missed measured formation enthalpies by 0.05 eV per atom and volumes by 1.5% on average. Its competing phases and elements may have used any of our builds. Put on one zero, their energies agreed within 0.13 meV per atom in nine of ten, but about one magnetic run in fifty ended in another state."}, "notes": ["The hull is built from a list of measured and predicted phases of these elements, in the same method. Most of those were relaxed by a learned potential and then loosely by DFT, which in a few left the potential's cell as it was.", "In our tests the cohesive energies of 22 transition metals missed by 0.4 eV per atom on average, and a compound carries its elements' errors in proportion.", "The states at the Fermi level are averaged over about 0.1 eV.", "The formation energy is relative to double hcp La, fcc Pd (ferromagnetic in r²SCAN, unlike the real metal; the moments lower that metal by about 10 meV per Pd atom) and diamond Ge."], "structure": {"cell": {"a": 4.463, "c": 3.948}, "sites": [["La", "1a", 0, 0, 0], ["Pd", "1d", "1/3", "2/3", 0.5], ["Ge", "1f", "2/3", "1/3", 0.5]], "relaxed_in": "r²SCAN", "before_relaxation": {"source": "a calculated one from the Open Quantum Materials Database", "space_group": "P-6m2", "cell": {"a": 4.52, "c": 3.874}, "sites": [["La", "1a", 0, 0, 0], ["Pd", "1d", "1/3", "2/3", 0.5], ["Ge", "1f", "2/3", "1/3", 0.5]]}}, "values": {"formation_energy_eV_per_atom": -1.0, "energy_above_hull_meV_per_atom": 19, "cohesive_energy_eV_per_atom": 4.97, "band_gap_eV": 0.0, "states_at_fermi_level_per_eV_per_atom": 0.66, "unenhanced_sommerfeld_coefficient_mJ_per_K2_per_mol_of_atoms": 1.56, "density_g_per_cm3": 7.75, "volume_Å3_per_atom": 22.7, "magnetic_order": "none", "dimensions_of_bonding": 3, "is_polar": false, "nearest_neighbours_Å": {"Pd–Ge": 2.58, "La–Pd": 3.25}, "neighbours": {"La": "6 Pd at 3.25 Å, 6 Ge at 3.25 Å and 2 La at 3.95 Å", "Pd": "3 Ge at 2.58 Å and 6 La at 3.25 Å", "Ge": "3 Pd at 2.58 Å and 6 La at 3.25 Å"}, "shortest_distances_of_other_pairs_Å": {"Pd–Pd": 3.95, "Ge–Ge": 3.95}, "lowest_mixture_of_other_formulas": [{"formula": "La3Pd2Ge3", "space_group": "Cmcm", "share_of_atoms": 0.638, "formation_energy_eV_per_atom": -1.009, "structure_is_from": "Alexandria"}, {"formula": "La3Pd4Ge4", "space_group": "Immm", "share_of_atoms": 0.239, "formation_energy_eV_per_atom": -0.966, "structure_is_from": "the Materials Project"}, {"formula": "La4Pd12Ge", "space_group": "Im-3m", "share_of_atoms": 0.123, "formation_energy_eV_per_atom": -0.857, "structure_is_by_analogy": true}], "energy_above_that_mixture_meV_per_atom": -20}, "notes_on_the_results": {"notes": ["DFT reaches this structure both by itself and after a learned potential has taken the relaxation's first steps. No distortion of lower symmetry was looked for, except any that an order of spins or orbitals brings, so the crystal may be unstable against one.", "The crystal lies 19 meV per atom above another structure of this formula, one built by analogy with a form of PrPdGe, in space group Pnma. That structure has a formation energy of −1.019 eV per atom and 22.0 Å³ per atom, and is listed with 36 atoms in its primitive cell. On its own mesh of k-points, that structure's gap is zero in r²SCAN.", "No lower state came from starting with parallel or opposed spins."]}, "run_times": {"relaxation_and_ground_state": ["The learned potential PET-MAD, first guess at the structure, which DFT may not use (3 atoms): 10 s on 4 vCPUs (AMD EPYC).", "r²SCAN single point, 11 runs: from 4 s (3 atoms, 640 k-points, light settings) to 39 s (6 atoms, 384 k-points, spin-polarised, light settings) on 4 vCPUs, summing to 2.2 min.", "r²SCAN relaxation, 2 runs (3 atoms): 13 s (252 k-points, 5 steps) and 24 s (9×9×9 k-mesh, 8 steps) on 4 vCPUs (Intel Xeon).", "r²SCAN relaxation (3 atoms, 3,825 k-points, 7 steps): 7 s on 16 vCPUs (AMD EPYC).", "r²SCAN single point with band energies (3 atoms, 810 k-points, bands at 263 k-points): 18 s on 4 vCPUs (Intel Xeon).", "Together these used 15 vCPU-minutes."]}}